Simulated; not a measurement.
{"formula": "C5H12ClNO2", "space_group": "P2_1", "property": "refractive index and optical absorption", "method": {"name": "r²SCAN+rVV10 by independent particles, moved to HSE06's gap, without excitons, local fields, phonons or spin–orbit coupling", "program": "dft", "known_error": "In our tests on three crystals of molecules or rare-gas atoms the refractive index was 6 to 9% too high, partly because their relaxed cells are denser than the measured ones."}, "notes": ["The onsets rest on HSE06's gap, which is too narrow in such crystals, and leave out excitons, which lower a real edge and so take back much of that error, or reverse it. In our two tests, that gap lay 0.3 and 0.4 eV above the measured edge of absorption.", "Coordinates of k are in the reciprocal axes of the conventional cell.", "The remaining notes are on the crystal's structure and ground state.", "In a crystal of molecules, the gap in r²SCAN+rVV10 was typically 35 to 45% narrower than by G₀W₀ in our tests."], "values": {"refractive_index_at_long_wavelengths": 1.58, "electronic_permittivity": 2.51, "refractive_index_at_589_nm": 1.6, "refractive_index_at_589_nm_by_polarisation": {"at 26° from c": 1.55, "along b": 1.61, "at 23° from a": 1.64}, "birefringence_at_long_wavelengths": 0.084, "birefringence_at_589_nm": 0.088, "abbe_number": 63, "onset_of_direct_absorption_at_1_per_μm_eV": 6.75, "onset_above_band_gap_eV": 0.1, "onset_of_direct_absorption_at_10_per_μm_eV": 8.05, "direct_absorption_at_589_nm_per_μm": 0, "efficiency_of_an_ideal_solar_cell_0.5_μm_thick_by_direct_absorption_percent": 0.0}, "structure": {"cell": {"a": 5.396, "b": 7.031, "c": 9.708, "beta": 92.97}, "sites": [["C", "2a", 0.0794, 0, 0.3307], ["C", "2a", 0.0912, 0.7466, 0.083], ["C", "2a", 0.2912, 0.8636, 0.3109], ["C", "2a", 0.3291, 0.8158, 0.1586], ["C", "2a", 0.4425, 0.9828, 0.084], ["H", "2a", -0.0167, 0.1176, 0.8719], ["H", "2a", 0.0152, 0.7586, 0.6971], ["H", "2a", 0.0534, 0.3556, 0.9171], ["H", "2a", 0.0649, 0.6327, 0.3663], ["H", "2a", 0.1269, 0.7166, -0.0244], ["H", "2a", 0.2469, 0.7218, 0.4942], ["H", "2a", 0.3088, 0.0973, 0.0654], ["H", "2a", 0.3742, 0.5871, 0.3742], ["H", "2a", 0.4628, 0.9245, 0.356], ["H", "2a", 0.5033, 0.9346, -0.0158], ["H", "2a", 0.3991, 0.5415, 0.8558], ["H", "2a", 0.4657, 0.7004, 0.1626], ["O", "2a", 0.1318, 0.1739, 0.2908], ["O", "2a", 0.1169, 0.451, 0.624], ["N", "2a", 0.2394, 0.6885, 0.3905], ["Cl", "2a", 0.2803, 0.9441, 0.6648]], "relaxed_in": "r²SCAN+rVV10", "starting_structure": "a measured one from the Crystallography Open Database"}, "ground_state": {"method": "r²SCAN+rVV10", "program": "dft", "energy_above_hull_meV_per_atom": 97, "magnetic_order": "none"}, "notes_on_the_results": {"notes": ["Every transition is moved up by 1.16 eV, which makes the least direct gap 6.65 eV, as in HSE06. That is also its band gap.", "The transition across r²SCAN+rVV10's least direct gap, at the zone-boundary point k = (0.5, 0, 0), is weak: its Kane energy 2|p|²/m is 0.03 eV, as a mean over polarisations. The first transition at that point whose mean Kane energy is 1 eV or more lies 1.49 eV higher.", "The polarisations' onsets lie close together: their spread, from where one reaches 1 per μm to where all do, is 0.05 eV.", "Up to 14 eV, the mean ε₂, smoothed by 0.1 eV, has peaks of 0.29 at 7.0 eV, 2.4 at 8.3 eV and 3.5 at 11.4 eV.", "The remaining notes are on the crystal's structure and ground state.", "Its volume ends 8% smaller and its cell's c ends 7% shorter than in the measured structure from which it began. The calculation leaves out thermal and zero-point expansion."]}, "run_times": {"this_property": ["HSE06 single point with band energies (42 atoms, 18 k-points, bands at 7 k-points): 43 s on 16 vCPUs (Intel Xeon).", "r²SCAN+rVV10 single point with independent-particle optics (42 atoms, 48 k-points, 24-point k-mesh for the optics, 151 bands, k·p interpolation between the k-points): 41 s on 16 vCPUs (Intel Xeon).", "r²SCAN+rVV10 single point with independent-particle optics (42 atoms, 48 k-points, 1 k-point for the optics, 66 empty bands): 26 s on 16 vCPUs (Intel Xeon).", "Together these used 29 vCPU-minutes."]}}